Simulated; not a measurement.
{"formula": "Hf3Pd4", "space_group": "R-3", "property": "plasma frequency and Fermi velocity", "method": {"name": "r²SCAN", "program": "The DFT code and BoltzTraP2 26.3.1", "known_error": "In our tests on 28 metals, its plasma frequencies missed the measured ones by 13% in the median and were mostly too high, most of all in the magnets Fe and FeSn, at 1.7 and 2.6 times the measured."}, "notes": ["BoltzTraP2 interpolated the bands from 3442 irreducible k-points. The sums over the Fermi surface are at 300 K, without spin–orbit coupling. The plasma frequency is Drude's, unscreened. All electrons are taken to have one mean free path λ, which isn't calculated. Correlations that make electrons heavier are left out."], "values": {"plasma_frequency_eV": 2.94, "rms_fermi_velocity_1e5_m_per_s": 3.22, "resistivity_times_mean_free_path_1e-16_ohm_m2": 19.6, "lowest_plasma_frequency_eV": 2.63, "highest_plasma_frequency_eV": 3.47, "resistivity_times_mean_free_path_along_best_axis_1e-16_ohm_m2": 14.5, "resistivity_times_mean_free_path_along_worst_axis_1e-16_ohm_m2": 23.7}, "structure": {"cell": {"a": 12.404, "c": 5.55}, "sites": [["Hf", "18f", 0.0432, 0.2186, 0.218], ["Pd", "3a", 0, 0, 0], ["Pd", "3b", 0, 0, 0.5], ["Pd", "18f", 0.0528, 0.266, 0.7047]], "relaxed_in": "r²SCAN", "starting_structure": "a calculated one from the Alexandria database"}, "ground_state": {"method": "r²SCAN", "program": "dft", "energy_above_hull_meV_per_atom": 16, "magnetic_order": "none"}, "notes_on_the_results": {"notes": ["The plasma frequency is 2.63 eV in the ab plane and 3.47 along c, with a root mean square of 2.94. On their own k-mesh, these sums have 0.56 states per eV and atom at the Fermi level.", "The resistivity times λ is 23.7 × 10⁻¹⁶ Ω m² in the ab plane and 14.5 along c, with a harmonic mean of 19.6."]}, "run_times": {"this_property": ["r²SCAN single point with band energies, 14 runs (14 atoms, 175 k-points): from 15 s (bands at 62 k-points) to 80 s (bands at 442 k-points) on 16 vCPUs (Intel Xeon), summing to 11 min.", "BoltzTraP2, band interpolation and Boltzmann transport, 4 runs (14 atoms, 9 bands): from 2 s (62 irreducible k-points) to 6 s (1,128 irreducible k-points) on 4 vCPUs (AMD EPYC), summing to 13 s.", "BoltzTraP2, band interpolation and Boltzmann transport (14 atoms, 9 bands, 3,442 irreducible k-points): 46 s on 32 vCPUs (AMD EPYC).", "Together these used 3.5 vCPU-hours."]}}